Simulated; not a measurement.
{"formula": "BaBr2", "space_group": "Pnma", "property": "band gap", "method": {"name": "HSE06, without phonons or spin–orbit coupling, but for the values that name the coupling", "program": "dft", "known_error": "In our tests on ten ionic halides to which it gave 4 to 6 eV, HSE06 was 1.1 to 2.6 eV narrower than the measured band gap."}, "notes": ["The change that spin–orbit coupling makes to the gap is from HSE06 made self-consistent with it."], "values": {"band_gap_eV": 5.34, "gap_type": "direct", "valence_top_at": "Γ", "conduction_bottom_at": "Γ", "least_direct_gap_eV": 5.34, "band_gap_with_spin_orbit_eV": 5.16, "least_direct_gap_with_spin_orbit_eV": 5.16}, "structure": {"cell": {"a": 8.229, "b": 4.934, "c": 9.921}, "sites": [["Ba", "4c", 0.2481, 0.25, 0.1198], ["Br", "4c", 0.0295, 0.25, 0.8294], ["Br", "4c", 0.1436, 0.25, 0.4313]], "relaxed_in": "r²SCAN+rVV10", "starting_structure": "a measured one from the Crystallography Open Database"}, "ground_state": {"method": "r²SCAN+rVV10", "program": "dft", "energy_above_hull_meV_per_atom": 0, "band_gap_eV": 4.66, "magnetic_order": "none"}, "run_times": {"this_property": ["HSE06 single point with band energies, 2 runs (12 atoms, bands at 5 k-points): 17 s (16 k-points) and 17 s (8 k-points) on 16 vCPUs.", "r²SCAN+SOC single point with band energies (12 atoms, 16 k-points, with a search for the band edges over many further k-points): 13 s on 16 vCPUs (AMD EPYC).", "HSE06+SOC single point (12 atoms, 8 k-points): 34 s on 16 vCPUs (AMD EPYC).", "r²SCAN single point, 2 runs (12 atoms): 6 s (24 k-points) and 9 s (108 k-points) on 4 vCPUs (AMD EPYC).", "r²SCAN single point with band energies (12 atoms, 24 k-points, bands at 54 k-points): 5 s on 16 vCPUs (AMD EPYC).", "r²SCAN single point with band energies (12 atoms, 24 k-points, bands at 14 k-points): 5 s on 4 vCPUs (AMD EPYC).", "Together these used 24 vCPU-minutes."]}}